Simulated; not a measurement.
{"formula": "K3Na3VI8", "space_group": "R-3m", "property": "magnetocrystalline anisotropy and orbital moments", "method": {"name": "r²SCAN with spin–orbit coupling, in the projected form, by second variation", "program": "dft", "known_error": "On insulators with first-row d³ or high-spin d⁵ ions in our tests, it missed the measured anisotropy by up to 0.35 meV per magnetic atom. On eight of those in the DFT code, second variation missed by up to 0.13 meV, which was half of that crystal's measured value, and gave the wrong sign for one with a tiny anisotropy. r²SCAN has no unique form for spins that can tilt. On 60 random magnets with small cells, in the DFT code but with older PAW data and coarser k-meshes, the spin–orbit part in its multicollinear form, which we trust less, differed from the projected form's by a median of 21%, and had the other sign for 6. In the projected form, second variation came within 10% of self-consistent runs for 56 of the 58 of those that had both."}, "notes": ["These values belong to the calculated collinear order, which may well not be the real one, and another order would have others.", "The anisotropy is for 0 K, and includes the dipolar energy. We haven't tested the orbital moments against measurements.", "The remaining notes are on the crystal's structure and ground state.", "In our tests on five chlorides and bromides, the gap in r²SCAN with a U was up to 1.5 eV too narrow.", "r²SCAN+U+rVV10 can choose the wrong magnetic order, or give one to a crystal that really has none."], "caution": "Some of these results are doubtful; see the notes after them.", "structure": {"cell": {"a": 9.151, "c": 23.944}, "sites": [["K", "9d", 0.5, 0, 0.5], ["Na", "9e", 0.5, 0, 0], ["V", "3a", 0, 0, 0], ["I", "6c", 0, 0, 0.2585], ["I", "18h", 0.153, 0.847, 0.0688]], "relaxed_in": "r²SCAN+U+rVV10 (U = 1 eV on V)", "starting_structure": "a calculated one from the Alexandria database"}, "values": {"anisotropy_constant_MJ_per_m3": 0.0049, "anisotropy_energy_meV_per_magnetic_atom": 0.018, "easy_axis": "c", "direction_is_clear_of_the_known_error": false, "spin_magnetisation_T": 0.06, "orbital_moments_μB": {"spins along c": {"V": 0.016}, "spins along a": {"V": 0.014}}}, "ground_state": {"method": "r²SCAN+U+rVV10", "program": "dft", "energy_above_hull_meV_per_atom": 30, "magnetic_order": "ferromagnetic", "kind_of_order_is_decided_in_this_method": false}, "notes_on_the_results": {"notes": ["Spin–orbit coupling is added to the collinear state by second variation. In r²SCAN the spin moments within atomic spheres are V 2.72 μB. This calculation leaves out the U, so its moments and gap differ from the ground state's. Without spin–orbit coupling, and on a rough k-mesh, the gap is about 2.3 eV.", "The easy axis comes out as c. Spins at right angles to it, along a, cost 0.0176 meV per magnetic atom more, so K = 0.0049 MJ/m³. K is less than semilocal functionals usually miss by in an insulator, so which direction is easier isn't settled.", "In meV per magnetic atom, the energy along a less that along c is made of +0.0179 from spin–orbit coupling in second variation and −0.0003 from the dipolar fields between the atoms (without a sample's shape). Half the change in each element's spin–orbit energy is K −0.0001, Na +0.0000, V +0.0026, I +0.0147. That splits what two elements cause together equally between them, and would add up to the first part if second order were exact.", "Orbital moments are means over a site's atoms, projected on orthogonalised (Löwdin) atomic orbitals, in second variation, and positive where parallel to the atom's spin.", "The anisotropy field 2|K|/M would be 0.203 T and the hardness 1.30, but no field, magnetic hardness or energy product is given as a value, since K's sign isn't settled.", "The dipolar part is summed over the spin density of the run without spin–orbit coupling. It leaves out each atom's field on itself, taking an atom to be all the points that lie nearest to it. With touching spheres as the atoms, it would be +0.0000 meV per magnetic atom, in place of −0.0003.", "In its projected form, r²SCAN sees the spin density only along the direction that is being tested, so a tilt of the spins away from that direction has no exchange field.", "The finest k-mesh has 128 points, with a smearing of 0.05 eV. The directions are compared by their free energies at that smearing. The PAW data and the cutoff, of 429 eV, are the defaults of the DFT code.", "The remaining notes are on the crystal's structure and ground state.", "The magnetic order is undecided, since the lowest states are too close to rank with confidence. The spins lie 9.2 Å or more apart and hardly couple, so they would be paramagnetic at all but the lowest temperatures.", "The gap depends on the order: in r²SCAN+U+rVV10 and on the same k-points, another state, with opposed spins and no net moment, has a gap that is 0.08 eV wider."]}, "run_times": {"this_property": ["r²SCAN single point (15 atoms, 16 k-points, spin-polarised): 12 s on 8 vCPUs (Intel Xeon).", "NumPy and SciPy, dipolar sum over the spin density: 14 s on 8 vCPUs (Intel Xeon).", "r²SCAN single point with force-theorem magnetic anisotropy, continued from the converged state, 2 runs (15 atoms, 16 k-points, spin-polarised): 28 s and 64 s (128-point k-mesh for the non-self-consistent bands) on 8 vCPUs (Intel Xeon).", "Together these used 16 vCPU-minutes."]}}